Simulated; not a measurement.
{"material": "amorphous SiO₂/largely crystalline HfO₂ with an oxide layer of 75% Ta and 25% Mo", "family": "dipole layers between amorphous silica and largely crystalline hafnia", "design": {"dopant": "Mo", "codopant": "Ta", "share": 75}, "added_cations_1e14_per_cm2": {"Mo": 1.81, "Ta": 5.44}, "method": "Learned potentials made this structure. NEP89 quenched the two films, and PET-MAD relaxed them, and then, with every mass set to 25 u, melted the middle of the stack at 5000 K, held it at 3200 K for 4.5 ps, cooled it to 1400 K in 9 ps and then to 100 K, and relaxed it. r²SCAN at 500 eV (PAW, Γ point, dipole correction) then relaxed it for up to 12 steps, towards 0.12 eV/Å. Atoms tagged 0 stayed where the potentials put them, and those tagged 2 moved as one body. The undoped stacks' and crystalline oxides' values were calculated beforehand in the DFT code, with the same PAW files. A threshold shift is the vacuum step of a blank, which is the same stack with a layer of HfO₂, less this stack's.", "check_against_measurements": "This method missed its check: for six elements, differences between mean shifts were 0.32 V off, where 0.25 was allowed and predicting no change gives 0.44. That supports a large change's direction, and not its size. The other quantities are unchecked. No measured shift was compared for Mo.", "limits": "There is no silicon channel, gate metal or fixed charge, and the layer was put at the interface by hand. The potentials have no explicit long-range electrostatics. PET-MAD's energies favour large dipoles more than r²SCAN's do, so it probably exaggerates differences between layers. The slab's free faces can set its gap. The melt's height is fixed by an assumed volume for each oxide, which the added thickness mostly repeats.", "note": "This is one small glass. Its step scatters from glass to glass by 0.6 to 1.2 V, depending on the layer, so only the mean of many is a prediction. A state's shares are as the DFT code divides it among the atoms, and another division would give other shares.", "zero_of_the_shifts": "The blank only adds HfO₂ to HfO₂, which should shift nothing, yet its vacuum step lies 0.26 ± 0.05 V from that of the stack with no layer, for an unknown cause. So the zero of these shifts is unsure by about that much, and those from the blank were mostly more negative than the measured ones.", "threshold_shift_of_all_cells_V": {"mean": -0.332, "standard_error": 0.071, "cells": 123, "mean_from_the_stack_with_no_layer": -0.061}, "r2SCAN": {"vacuum_step_hafnia_less_silica_eV": -1.222, "slab_gap_eV": 3.099, "highest_filled_state_shares": {"Si": 0.0, "O": 0.95, "Hf": 0.05, "Ta": 0.01, "Mo": 0.0}, "lowest_empty_state_shares": {"Si": 0.01, "O": 0.4, "Hf": 0.02, "Ta": 0.05, "Mo": 0.51}, "threshold_shift_V": -0.383, "largest_force_left_eV_per_angstrom": 0.111, "dopants": {"Mo": {"effective_coordination_number": 3.79, "oxygen_bond_angstrom": 1.766, "share_of_its_oxygens_on_Si": 0.12, "share_of_its_oxygens_on_Hf": 0.38}, "Ta": {"effective_coordination_number": 5.57, "oxygen_bond_angstrom": 1.979, "share_of_its_oxygens_on_Si": 0.1, "share_of_its_oxygens_on_Hf": 0.79}}, "Si_O_Si_bridges": 44, "oxygens_on_one_Si": 8, "O_O_bonds": 0}, "structure_from_the_learned_potentials": {"cell_angstrom": [10.5, 10.5, 30.0], "elements": "Si Si O O Si O O Si O Si Si Si O O O O Si Si O O O O Si O O O O O Si O Si O O O O O Si O Si O Si O O O O O O O O O Si O Si Si Si Si O Si O O O O O Si Si O O O O O O Si O Hf O Hf O O O O O O O O O Hf O Hf Hf O O O O O O Hf Hf O Hf Hf O O O O O O Hf Hf O Hf Hf Hf O O Hf O Hf O O Hf O Hf O O Hf Hf O Hf O O O O O O Hf O O O O Hf O Hf O O O Ta Mo Ta O O Ta O O O O Ta O O O Ta O O Ta O O O Mo O O O O O O", "tags": "01100001000110100010110101011010010101101011100000010111000111101101010122212111112121121221121211112112222111212221222222221211222111221122111111111111111111111111111111111", "positions_angstrom": [[4.136, 7.156, 6.312], [9.004, 9.718, 13.11], [7.677, 2.278, 11.306], [8.192, 3.64, 8.63], [0.783, 10.255, 5.964], [3.46, 0.611, 8.996], [5.888, 6.121, 8.53], [4.029, 6.343, 11.449], [10.328, 5.417, 7.908], [1.398, 2.364, 6.457], [1.23, 7.497, 5.883], [7.137, 5.811, 11.858], [9.024, 9.422, 11.513], [1.045, 3.868, 6.033], [3.448, 5.058, 10.694], [9.166, 0.664, 8.829], [3.33, 0.616, 7.388], [4.938, 7.411, 8.927], [5.492, 5.942, 12.057], [4.761, 0.127, 6.849], [5.61, 1.153, 12.537], [7.696, 5.338, 13.264], [5.347, 4.935, 7.508], [2.427, 2.845, 9.814], [4.253, 4.158, 8.417], [7.97, 0.448, 13.332], [7.31, 9.97, 7.065], [1.144, 6.236, 9.978], [9.195, 7.895, 10.979], [4.71, 5.647, 6.192], [8.345, 3.364, 10.241], [0.608, 2.029, 7.838], [0.932, 1.259, 5.328], [0.986, 0.72, 10.082], [3.703, 7.352, 7.87], [10.159, 6.084, 19.063], [5.804, 9.42, 7.133], [4.815, 2.888, 10.79], [9.071, 7.509, 15.314], [8.168, 1.87, 6.683], [10.407, 1.611, 9.252], [9.794, 10.191, 6.56], [10.346, 6.492, 14.882], [3.139, 1.051, 11.618], [2.283, 8.535, 19.162], [0.265, 6.257, 5.439], [1.03, 7.616, 7.512], [5.348, 8.243, 6.065], [2.071, 10.156, 6.982], [5.714, 8.797, 8.637], [7.937, 3.423, 7.056], [9.9, 2.828, 10.214], [8.584, 0.428, 7.307], [2.506, 1.244, 10.145], [3.767, 3.74, 9.878], [1.146, 6.317, 11.627], [6.418, 3.913, 6.88], [10.377, 4.962, 6.346], [2.784, 7.264, 5.455], [4.377, 7.527, 10.416], [10.452, 7.381, 11.891], [7.738, 4.752, 10.776], [10.475, 10.278, 13.587], [0.256, 6.779, 8.677], [4.336, 2.037, 12.115], [7.767, 7.206, 11.319], [2.973, 2.084, 6.759], [9.581, 7.676, 9.399], [0.846, 8.879, 5.112], [0.644, 5.033, 12.574], [8.918, 4.305, 6.102], [7.13, 1.708, 12.72], [3.613, 0.346, 24.824], [10.232, 7.344, 23.36], [6.099, 2.094, 23.06], [8.919, 5.355, 20.573], [6.096, 5.593, 23.067], [7.504, 0.38, 21.132], [7.161, 2.157, 19.362], [4.626, 2.037, 15.655], [9.988, 7.358, 21.229], [8.838, 3.879, 19.09], [0.847, 9.092, 23.068], [5.758, 7.764, 17.62], [0.845, 5.595, 23.073], [1.828, 3.828, 18.451], [9.481, 8.568, 16.449], [2.32, 2.095, 24.452], [3.874, 1.465, 17.509], [8.861, 3.843, 24.828], [8.822, 2.099, 22.864], [4.688, 5.54, 19.346], [0.666, 0.517, 16.412], [3.575, 2.101, 22.868], [9.983, 0.425, 21.266], [10.232, 3.844, 23.357], [9.5, 10.139, 17.702], [0.745, 2.612, 14.314], [6.691, 1.394, 15.804], [6.208, 0.397, 19.636], [6.097, 9.093, 23.065], [2.31, 1.888, 18.888], [10.079, 3.808, 21.247], [3.573, 9.092, 22.871], [3.61, 3.844, 24.826], [8.819, 5.593, 22.872], [2.318, 5.593, 24.457], [3.353, 9.066, 20.734], [7.29, 7.878, 20.575], [9.1, 2.903, 17.436], [2.318, 9.092, 24.455], [8.808, 9.32, 20.748], [8.861, 0.346, 24.818], [8.86, 7.344, 24.83], [7.568, 9.092, 24.453], [9.716, 1.456, 18.762], [10.236, 0.344, 23.351], [6.42, 3.843, 24.878], [3.57, 5.593, 22.87], [7.569, 2.095, 24.448], [3.61, 7.343, 24.825], [4.985, 0.344, 23.354], [6.422, 0.346, 24.878], [1.17, 3.842, 24.884], [8.85, 2.146, 20.661], [7.567, 5.592, 24.455], [4.741, 3.938, 21.256], [6.203, 3.889, 19.792], [1.172, 0.345, 24.878], [1.17, 7.346, 24.888], [6.419, 7.344, 24.88], [4.668, 2.118, 19.352], [10.251, 8.95, 19.246], [7.852, 9.842, 18.823], [4.982, 3.844, 23.353], [8.822, 9.09, 22.87], [7.471, 3.875, 21.244], [2.194, 4.768, 14.999], [0.848, 2.096, 23.065], [4.982, 7.342, 23.354], [6.066, 9.856, 15.399], [7.335, 4.707, 15.089], [7.123, 5.71, 19.388], [2.301, 0.338, 20.932], [4.171, 7.836, 15.324], [0.836, 7.372, 19.737], [0.952, 0.877, 14.707], [3.821, 3.735, 15.089], [3.587, 9.989, 16.99], [4.736, 0.511, 21.227], [3.265, 1.893, 20.775], [2.588, 0.55, 14.47], [7.139, 3.275, 16.654], [5.017, 9.132, 19.565], [8.526, 1.025, 16.435], [3.351, 5.524, 20.766], [3.833, 3.06, 13.287], [4.681, 7.198, 21.145], [0.428, 3.658, 17.181], [5.901, 7.254, 19.524], [7.881, 6.5, 15.75], [2.188, 7.143, 21.228], [0.382, 4.732, 14.448], [9.28, 4.035, 15.251], [2.145, 5.746, 19.198], [2.634, 6.768, 12.218], [4.92, 8.895, 16.385], [5.783, 0.769, 17.564], [3.281, 3.503, 17.078], [2.396, 3.735, 20.628], [7.028, 2.651, 14.057], [5.224, 4.851, 15.146], [8.659, 8.411, 13.988]]}, "structure_after_r2SCAN": {"cell_angstrom": [10.5, 10.5, 30.0], "elements": "Si Si O O Si O O Si O Si Si Si O O O O Si Si O O O O Si O O O O O Si O Si O O O O O Si O Si O Si O O O O O O O O O Si O Si Si Si Si O Si O O O O O Si Si O O O O O O Si O Hf O Hf O O O O O O O O O Hf O Hf Hf O O O O O O Hf Hf O Hf Hf O O O O O O Hf Hf O Hf Hf Hf O O Hf O Hf O O Hf O Hf O O Hf Hf O Hf O O O O O O Hf O O O O Hf O Hf O O O Ta Mo Ta O O Ta O O O O Ta O O O Ta O O Ta O O O Mo O O O O O O", "tags": "01100001000110100010110101011010010101101011100000010111000111101101010122212111112121121221121211112112222111212221222222221211222111221122111111111111111111111111111111111", "positions_angstrom": [[4.136, 7.156, 6.312], [9.292, 9.835, 13.012], [7.75, 2.318, 11.189], [8.192, 3.64, 8.63], [0.783, 10.255, 5.964], [3.46, 0.611, 8.996], [5.888, 6.121, 8.53], [4.089, 6.368, 11.459], [10.328, 5.417, 7.908], [1.398, 2.364, 6.457], [1.23, 7.497, 5.883], [7.216, 5.921, 11.805], [9.229, 9.474, 11.434], [1.045, 3.868, 6.033], [3.52, 5.058, 10.737], [9.166, 0.664, 8.829], [3.33, 0.616, 7.388], [4.938, 7.411, 8.927], [5.576, 5.973, 12.031], [4.761, 0.127, 6.849], [5.799, 1.179, 12.482], [7.868, 5.563, 13.2], [5.347, 4.935, 7.508], [2.467, 2.875, 9.834], [4.253, 4.158, 8.417], [8.238, 0.557, 13.235], [7.31, 9.97, 7.065], [1.196, 6.248, 9.941], [9.249, 7.923, 10.95], [4.71, 5.647, 6.192], [8.432, 3.437, 10.213], [0.608, 2.029, 7.838], [0.932, 1.259, 5.328], [1.019, 0.755, 10.109], [3.703, 7.352, 7.87], [11.236, 6.005, 18.793], [5.804, 9.42, 7.133], [4.924, 2.883, 10.701], [9.521, 7.596, 15.168], [8.168, 1.87, 6.683], [10.423, 1.608, 9.253], [9.794, 10.191, 6.56], [10.758, 6.554, 14.76], [3.255, 1.114, 11.603], [3.11, 8.759, 18.836], [0.265, 6.257, 5.439], [1.03, 7.616, 7.512], [5.348, 8.243, 6.065], [2.071, 10.156, 6.982], [5.714, 8.797, 8.637], [7.937, 3.423, 7.056], [9.976, 2.881, 10.173], [8.584, 0.428, 7.307], [2.547, 1.279, 10.156], [3.817, 3.752, 9.889], [1.223, 6.31, 11.592], [6.418, 3.913, 6.88], [10.377, 4.962, 6.346], [2.784, 7.264, 5.455], [4.417, 7.543, 10.417], [10.45, 7.287, 11.855], [7.871, 4.835, 10.776], [10.777, 10.42, 13.409], [0.256, 6.779, 8.677], [4.514, 2.057, 12.063], [7.764, 7.341, 11.243], [2.973, 2.084, 6.759], [9.598, 7.685, 9.37], [0.846, 8.879, 5.112], [0.886, 5.0, 12.549], [8.918, 4.305, 6.102], [7.31, 1.763, 12.628], [4.483, 0.568, 24.465], [11.103, 7.566, 23.002], [6.969, 2.317, 22.702], [9.741, 5.558, 20.249], [6.967, 5.816, 22.709], [8.33, 0.591, 20.804], [7.941, 2.347, 19.015], [5.108, 2.252, 15.541], [10.85, 7.527, 20.844], [9.688, 4.055, 18.733], [1.718, 9.315, 22.709], [6.427, 8.039, 17.326], [1.715, 5.817, 22.715], [2.151, 4.221, 18.287], [10.055, 8.672, 16.227], [3.19, 2.317, 24.094], [4.35, 1.748, 17.344], [9.731, 4.065, 24.47], [9.692, 2.322, 22.506], [5.617, 5.781, 18.977], [1.26, 0.618, 16.151], [4.445, 2.324, 22.51], [10.825, 0.615, 20.895], [11.102, 4.066, 22.999], [10.17, 10.285, 17.381], [1.327, 2.676, 14.165], [7.17, 1.522, 15.637], [6.961, 0.619, 19.342], [6.968, 9.316, 22.706], [2.849, 2.297, 18.742], [10.927, 3.991, 20.863], [4.443, 9.314, 22.513], [4.481, 4.066, 24.468], [9.689, 5.815, 22.513], [3.189, 5.815, 24.098], [4.176, 9.314, 20.426], [8.165, 8.0, 20.306], [9.686, 3.046, 17.069], [3.189, 9.315, 24.097], [9.62, 9.511, 20.412], [9.732, 0.569, 24.46], [9.73, 7.566, 24.472], [8.438, 9.315, 24.094], [10.443, 1.629, 18.386], [11.106, 0.567, 22.993], [7.29, 4.065, 24.519], [4.44, 5.815, 22.512], [8.44, 2.317, 24.09], [4.48, 7.565, 24.467], [5.856, 0.567, 22.995], [7.292, 0.568, 24.52], [2.04, 4.065, 24.526], [9.664, 2.318, 20.308], [8.438, 5.815, 24.097], [5.612, 4.19, 20.874], [7.073, 4.135, 19.354], [2.043, 0.567, 24.52], [2.04, 7.568, 24.529], [7.29, 7.567, 24.522], [5.333, 2.397, 19.043], [11.018, 9.062, 18.863], [8.568, 9.991, 18.55], [5.852, 4.066, 22.994], [9.692, 9.312, 22.511], [8.315, 4.112, 20.849], [2.702, 5.032, 14.753], [1.718, 2.318, 22.706], [5.853, 7.564, 22.996], [6.456, 10.077, 15.125], [7.717, 4.868, 15.0], [8.038, 5.933, 18.968], [3.12, 0.572, 20.602], [4.577, 8.075, 15.266], [1.734, 7.553, 19.392], [1.472, 0.92, 14.423], [4.253, 3.954, 14.967], [4.062, 10.288, 16.827], [5.53, 0.762, 20.888], [4.002, 2.194, 20.479], [3.074, 0.484, 14.152], [7.624, 3.429, 16.582], [5.857, 9.325, 19.33], [9.052, 1.162, 16.172], [4.255, 5.729, 20.404], [4.146, 3.145, 13.213], [5.54, 7.394, 20.799], [0.997, 4.009, 16.663], [6.764, 7.469, 19.184], [8.367, 6.596, 15.706], [3.023, 7.365, 20.887], [0.83, 4.78, 14.46], [9.63, 4.037, 15.025], [3.123, 5.997, 18.793], [2.687, 6.849, 12.171], [5.391, 9.169, 16.238], [6.304, 0.878, 17.357], [3.653, 3.746, 16.879], [3.179, 4.076, 20.446], [7.309, 2.78, 13.907], [5.658, 5.077, 15.065], [8.992, 8.526, 13.907]]}, "run_times": ["melt and quench of 2 cells with the learned potential PET-MAD, 64 runs (173 atoms): 2,261 to 5,002 s each on 4 vCPUs (AMD EPYC, Intel Xeon).", "r²SCAN relaxation, 128 runs (173 atoms): 143 to 1,154 s each on 16 vCPUs (AMD EPYC, Intel Xeon).", "HSE06 single point, 4 runs (173 atoms): 465 to 1,065 s each on 16 vCPUs (AMD EPYC, Intel Xeon)."]}